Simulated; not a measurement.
{"formula": "Mn3Am2Sb4S12", "space_group": "C2/m", "property": "relaxed structure and formation energy", "method": {"name": "r²SCAN", "program": "dft", "known_error": "On compounds of Pa to Cm in our tests, with or without rVV10, it missed over 50 measured formation enthalpies by 0.07 to 0.08 eV per atom and 147 volumes by 2.2% on average."}, "notes": ["DFT took every step of the relaxation. No distortion of lower symmetry was looked for, except any that an order of spins or orbitals brings, so the crystal may be unstable against one.", "The values with spin–orbit coupling rest on a further run, with no atom moved and the spins started along c. All the others leave it out. With Pa to Cm we haven't tested the coupling's effect on the formation energy against measurement, and it can differ much between functionals and between programs.", "The hull is built from a list of measured and predicted phases of these elements, in the same method. Most of those were relaxed by a learned potential and then loosely by DFT, which in a few left the potential's cell as it was.", "In our tests the cohesive energies of 22 transition metals missed by 0.4 eV per atom on average, and a compound carries its elements' errors in proportion.", "In our tests the cohesive energies of Th to Cm missed by up to 1 eV per atom.", "The density takes Am's mass number as 243.", "The states at the Fermi level are averaged over about 0.1 eV.", "A label such as Mn1 counts that element's sites, in the structure's order.", "Our list of phases has no other structure of this formula, so none was compared.", "Nearly all the compounds of Am from which the hull is built are copies of like elements' compounds, so a missing competing phase is likelier than usual.", "A partly filled 5f shell has several states in r²SCAN, and a calculation can end in one that is up to 0.1 eV per atom above the lowest, with another gap and another ranking of the magnetic orders. In our tests against measurement, r²SCAN bound trivalent americium too weakly, by about 0.8 eV for each Am atom, and tetravalent by 0.4. So it can make americium divalent where it really isn't.", "The moments on americium are the spins alone, without the orbital moment. In trivalent americium, the usual kind, the orbital moment cancels the spin, so americium may really have no moment.", "Americium has no stable isotope, so this crystal is radioactive.", "Without a U, r²SCAN can turn an insulating sulfide or selenide with moments into a metal, as r²SCAN did GaV₄S₈ in our tests, though most such metals had no gap in HSE06 either.", "r²SCAN can give a metal moments that are too large, or that the real one lacks, and can choose the wrong order."], "caution": "Some of these results are doubtful; see the notes after them.", "values": {"formation_energy_eV_per_atom": -0.927, "energy_above_hull_meV_per_atom": 17, "cohesive_energy_eV_per_atom": 3.78, "band_gap_eV": 0.0, "states_at_fermi_level_per_eV_per_atom": 0.43, "unenhanced_sommerfeld_coefficient_mJ_per_K2_per_mol_of_atoms": 1.02, "density_g_per_cm3": 5.46, "volume_Å3_per_atom": 22.04, "magnetic_order": "antiferromagnetic", "kind_of_order_is_decided_in_this_method": false, "net_moment_μB_per_formula_unit": 0.0, "formation_energy_with_spin_orbit_eV_per_atom": -0.928, "band_gap_with_spin_orbit_eV": 0.0, "states_at_fermi_level_with_spin_orbit_per_eV_per_atom": 0.52, "dimensions_of_bonding": 3, "is_polar": false, "nearest_neighbours_Å": {"Mn–S": 2.41, "Sb–S": 2.47, "Am–S": 2.89}, "neighbours": {"Mn1 and Mn2": "6 S at 2.41 to 2.72 Å [MnS₆ octahedron, uneven bonds, angles 86 to 98°]", "Am": "8 S at 2.89 to 3.06 Å", "Sb1": "5 S (1 at 2.47, 2 at 2.58 and 2 at 2.94 Å)", "Sb2": "6 S (5 at 2.51 to 2.81 and 1 at 3.24 Å) [1 more S at 3.60 Å]", "S1": "2 Mn at 2.41 and 2.51 Å and 2 Sb at 2.68 Å", "S2": "2 Sb at 2.81 Å and 3 Am (2 at 2.89 and 1 at 2.93 Å)", "S3 and S5": "1 Sb at 2.47 to 2.51 Å, 2 Mn at 2.64 to 2.72 Å and 2 Am at 3.01 to 3.06 Å", "S4": "3 Mn (1 at 2.43 and 2 at 2.55 Å) and 2 Sb at 2.94 Å", "S6": "3 Sb (2 at 2.58 and 1 at 3.24 Å, the nearest two 96° apart) and 1 Am at 2.95 Å"}, "shortest_distances_of_other_pairs_Å": {"Mn–Mn": 3.45, "Sb–Sb": 3.69, "Mn–Sb": 3.78, "Am–Am": 3.85}, "lowest_mixture_of_other_formulas": [{"formula": "Sb2S3", "space_group": "Pnma", "share_of_atoms": 0.476, "formation_energy_eV_per_atom": -0.304, "structure_is_from": "the Materials Project"}, {"formula": "MnS", "space_group": "F-43m", "share_of_atoms": 0.254, "formation_energy_eV_per_atom": -1.12, "structure_is_from": "the Materials Project"}, {"formula": "Am3S4", "space_group": "I-43d", "share_of_atoms": 0.222, "formation_energy_eV_per_atom": -2.149, "structure_is_by_analogy": true}, {"formula": "MnS2", "space_group": "P-3m1", "share_of_atoms": 0.048, "formation_energy_eV_per_atom": -0.782, "structure_is_by_analogy": true}], "energy_above_that_mixture_meV_per_atom": 17}, "structure": {"cell": {"a": 20.11, "b": 3.849, "c": 14.922, "beta": 126.72}, "sites": [["Mn", "2a", 0, 0, 0], ["Mn", "4i", 0.1993, 0, 0.3805], ["Am", "4i", 0.2422, 0, 0.135], ["Sb", "4i", 0.1089, 0, 0.55], ["Sb", "4i", 0.4598, 0, 0.1814], ["S", "4i", 0.0585, 0, 0.1955], ["S", "4i", 0.1652, 0, 0.8947], ["S", "4i", 0.2584, 0, 0.7063], ["S", "4i", 0.3412, 0, 0.5487], ["S", "4i", 0.4014, 0, 0.9787], ["S", "4i", 0.4093, 0, 0.3509]], "relaxed_in": "r²SCAN", "before_relaxation": {"source": "a guess, made by putting other elements into another crystal's structure, with its cell estimated from like compounds, by learned potentials and a fit to DFT's volumes", "space_group": "C2/m", "cell": {"a": 19.935, "b": 3.872, "c": 14.852, "beta": 126.24}, "sites": [["Mn", "2a", 0, 0, 0], ["Mn", "4i", 0.1981, 0, 0.3787], ["Am", "4i", 0.2406, 0, 0.1373], ["Sb", "4i", 0.1067, 0, 0.5486], ["Sb", "4i", 0.4608, 0, 0.1845], ["S", "4i", 0.0578, 0, 0.1978], ["S", "4i", 0.1688, 0, 0.8964], ["S", "4i", 0.2575, 0, 0.7081], ["S", "4i", 0.3429, 0, 0.5473], ["S", "4i", 0.3991, 0, 0.9775], ["S", "4i", 0.4108, 0, 0.349]]}}, "notes_on_the_results": {"notes": ["One compound that might be among its lowest competing phases, Am₆Sb₆S₁₇ (structure by analogy, space group P2_12_12_1, with 116 atoms in its primitive cell), went uncalculated, so the energy above the hull may be too low.", "Through its 6 S, Mn1 shares edges with 2 Mn, 2 Am and 4 Sb, and corners with 2 Mn (Mn–S–Mn 138°) and 4 Am. Through its 6 S, Mn2 shares edges with 4 Mn, 1 Am and 3 Sb, and corners with 1 Mn (Mn–S–Mn 138°), 2 Am and 4 Sb. Through its 8 S, Am shares faces with 2 Am and 1 Sb, edges with 2 Mn, 2 Am and 4 Sb, and corners with 4 Mn and 2 Sb. Through its 5 S, Sb1 shares edges with 3 Mn, 2 Am and 2 Sb, and corners with 2 Mn and 2 Sb (Sb–S–Sb 132°). Through its 6 S, Sb2 shares a face with 1 Am, edges with 2 Mn, 2 Am and 2 Sb, and corners with 2 Mn, 2 Am and 2 Sb (Sb–S–Sb 132°).", "The formation energy is relative to antiferromagnetic δ-Mn (lower in r²SCAN than its usual form), distorted double hcp Am (antiferromagnetic in r²SCAN, unlike the real metal), rhombohedral Sb and orthorhombic S₈.", "The MnS in the mixture lies 45 meV per atom below its usual form, which is in space group Fm-3m (COD 9008675).", "The relaxed crystal is itself among the listed phases, one built by analogy with a form of Nd₂Mn₃Sb₄S₁₂.", "The magnetic order is undecided, since the lowest states are too close to rank with confidence.", "Its Fermi level lies about 0.3 eV below a gap of about 0.9 eV, with 4 holes between them for every 42 atoms. r²SCAN puts the filled 5f levels of americium too high and the empty ones too low, which can close a gap."]}, "run_times": {"relaxation_and_ground_state": ["r²SCAN single point (21 atoms, 24 k-points, spin-polarised): 2.9 min on 4 vCPUs (Intel Xeon).", "r²SCAN single point, 30 runs (spin-polarised): from 23 s (21 atoms, 81 k-points, light settings) to 16 min (42 atoms, 160 k-points) on 16 vCPUs, summing to 93 min.", "r²SCAN single point (42 atoms, 40 k-points, spin-polarised, light settings): 7.2 min on 32 vCPUs (AMD EPYC).", "r²SCAN relaxation, 3 runs (spin-polarised, 8 steps): from 9.7 min (21 atoms, 96 k-points) to 24 min (42 atoms, 48 k-points) on 16 vCPUs (Intel Xeon), summing to 56 min.", "r²SCAN single point with band energies (42 atoms, 160 k-points, bands at 111 k-points, spin-polarised): 28 min on 16 vCPUs (Intel Xeon).", "r²SCAN single point with density of states (42 atoms, 40 k-points, 320-point k-mesh for the density of states, spin-polarised): 8.7 min on 16 vCPUs (Intel Xeon).", "r²SCAN+SOC single point with density of states (42 atoms, 40 k-points, 320-point k-mesh for the density of states): 1.7 h on 16 vCPUs (Intel Xeon).", "Together these used 80 vCPU-hours."]}}